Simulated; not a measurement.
{"formula": "PbO", "space_group": "Pbcm", "property": "point defect", "of": {"defect": "Bi on Pb's site"}, "method": {"name": "r²SCAN+rVV10 supercell at one k-point, searched from several starting structures in PBEsol, corrected for its size, and set against HSE06's band edges", "program": "VASP 6.6.1, with our DFT code for the band edges and the permittivity, and pydefect 0.10.1 for the correction", "known_error": "Twenty donors' levels were 0.15 eV from measured ones on average, but the seven deeper than 0.1 eV were 0.4 off and the worst 1.4; formation energies were 0.5 eV off for Schottky and Frenkel pairs, nearly all in halides, and a like calculation of neutral oxygen vacancies was 0.8 eV off."}, "notes": ["Charges from +1 to −3 were calculated, in a supercell of 64 atoms whose images lie 11.1 Å apart. There, at one mean-value k-point, away from Γ, VASP relaxed 16 defect structures with PBEsol, and then, with r²SCAN+rVV10, the best at each charge that the defect held. A relaxation stops, often at its first step in the second functional, once it is predicted to gain under 4 meV more in the first or 8 meV in the second, and that gain is counted. One that runs out of steps may have up to 50 meV left. The size correction (after Kumagai and Oba) uses a static permittivity of 9 to over 200 by axis.", "Spin–orbit coupling is left out, and could move a level in the 6p shell of Bi by half an eV or more, though hardly one in its 6s shell.", "Only the nearest neighbours are listed, so longer bonds may be left out. In such a compound of Pb, HSE06's gap may be too wide as well as too narrow, and the levels' depths err with it. The edges' error also passes into the formation energies of charged states, and of those with a shallow or localised carrier.", "The remaining notes are on the crystal's structure and ground state.", "The crystal's relaxation began in space group Pca2_1 with 8 atoms in the primitive cell, and ended within 0.03 Å of the higher symmetry of space group Pbcm.", "The gap in r²SCAN+rVV10 is typically 20 to 30% too narrow, by our tests.", "With spin–orbit coupling a gap in r²SCAN+rVV10 is usually too narrow, so it needn't be nearer the real one than the gap without."], "caution": "Some of these results are doubtful; see the notes after them.", "structure": {"cell": {"a": 5.93, "b": 5.508, "c": 4.706}, "sites": [["Pb", "4d", 0.2298, 0.0109, 0.25], ["O", "4d", 0.1329, 0.407, 0.25]], "relaxed_in": "r²SCAN+rVV10", "starting_structure": "a calculated one from the Materials Project"}, "values": {"host_band_gap_eV": 2.96, "stable_charges": [1, 0], "further_charges_may_be_stable": true, "transition_levels": [{"charges": "+1/0", "above_valence_band_eV": null, "below_conduction_band_eV": null}], "formation_energy_with_fermi_level_at_valence_band_top_eV": {"+1": -1.91, "0": null, "-1": 4.08, "-2": 7.13, "-3": 9.96}, "formation_energy_with_fermi_level_in_mid_gap_eV": -0.43, "growth_for_these_energies": {"favours_the_defect": "most", "chemical_potentials_from_elements_at_0_K_eV": {"Bi": 0.0, "Pb": -0.29}, "in_equilibrium_with": ["elemental Bi", "solid Bi₂O₃ from the Materials Project"]}, "unpaired_electrons": {"+1": 0, "0": 1}}, "ground_state": {"method": "r²SCAN+rVV10", "program": "our DFT code", "energy_above_hull_meV_per_atom": 0, "magnetic_order": "none"}, "notes_on_the_results": {"notes": ["Aligned by the mean electrostatic potential, HSE06's valence-band top lies 0.39 eV below r²SCAN+rVV10's, and its conduction-band bottom 0.15 eV above r²SCAN+rVV10's, whose gap is 2.42 eV with the supercell's settings. These values leave out spin–orbit coupling, which narrows the ground state's gap by 0.12 eV. Unless it is said below, a deep level stays put while those edges move, so its depth changes by that edge's shift.", "It isn't known whether the defect can turn negative.", "At a charge of +1, it has 4 O at 2.10 to 2.33 Å, where Pb had 4 O at 2.23 to 2.46 Å. At a charge of 0 the defect has the localised electron. 48% of its orbital is on one Bi, with 15% in all on two O nearby. The Bi's 4 bonds to O, of 2.10 to 2.33 Å, lengthen by between 0.02 and 0.19 Å. The Bi moves 0.19 Å relative to those neighbours.", "At a charge of −3 it or the atoms near it can rearrange, but the best such structure that was found misses being stable by 0.06 eV where it comes nearest: it has 2 O at 2.35 to 2.60 Å, where Pb had 4 O at 2.23 to 2.46 Å (of which 2 O are now 3.17 to 3.54 Å away), and 2 O atoms have moved 1.1 to 1.2 Å away from the defect's site.", "These further numbers aren't settled. The distortion that traps the electron costs 0.77 eV, so that its light would peak at 2.18 eV.", "At a charge of 0 the electron is loosely trapped. In our tests such ones came out up to 1.1 eV deeper than in HSE06, so that charge's energy and levels aren't settled.", "These numbers aren't settled, and are only for information. With the Fermi level at the valence-band top, the formation energy came out at 1.03 eV at a charge of 0. A localised carrier's energy is from an orbital of the distorted cell without it, and moves with its band edge from r²SCAN to HSE06. Counted from the valence-band top, the runs put the level (+1/0) at 2.94 eV.", "O₂ is taken as no richer than at 1000 K and 1 bar, and all else is at 0 K. With the Fermi level less than 1.91 eV above the valence-band top its energy is below zero, so it would form until it had pushed the Fermi level back."]}, "run_times": {"this_property": ["Our DFT code, r²SCAN single point, 2 runs (8 atoms): 5 s (72 k-points) and 8 s (240 k-points) on 4 vCPUs (AMD EPYC 9R45).", "Our DFT code, r²SCAN single point with band energies, 4 runs (8 atoms): from 6 s (72 k-points, bands at 15 k-points) to 11 s (72 k-points, bands at 91 k-points) on 4 vCPUs, summing to 37 s.", "Our DFT code, r²SCAN single point with band energies (8 atoms, 72 k-points, bands at 49 k-points): 4 s on 16 vCPUs (AMD EPYC).", "Our DFT code, HSE06 single point with band energies (8 atoms, 64 k-points, bands at 5 k-points): 53 s on 16 vCPUs (AMD EPYC).", "Our DFT code, r²SCAN DFPT Γ-point phonons, permittivity and Born charges with their ground state (8 atoms, 96 k-points, further k-points of its own for the field's response): 1.8 min on 4 vCPUs (Intel Xeon Platinum 8375C).", "Our DFT code, r²SCAN DFPT Γ-point phonons with their ground state (8 atoms, 384 k-points): 72 s on 4 vCPUs (AMD EPYC 9R45).", "pydefect, finite-size charge corrections, 23 runs: 2 to 4 s each on 4 vCPUs, summing to 79 s.", "Its runs, timed or not, include those on the perfect crystal, and any on an element, but not those behind its hull of competing phases."]}}